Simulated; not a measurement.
{"formula": "Ni3OF5", "space_group": "P1", "property": "refractive index and optical absorption", "method": {"name": "r²SCAN+U by independent particles, moved to HSE06's gap, without excitons, local fields, phonons or spin–orbit coupling", "program": "dft", "known_error": "We have no test on magnets, and in our tests on 54 other crystals with direct gaps over 1.2 eV, it missed the refractive index measured below the gap by 3% on average."}, "notes": ["The onsets share the error of HSE06's gap. In our tests on 44 magnetic insulators of 3d metals, HSE06 missed the measured gap, mostly an edge of absorption, by 0.7 eV on average, and was usually too wide.", "The remaining notes are on the crystal's structure and ground state.", "In our tests on five chlorides and bromides, the gap in r²SCAN with a U was up to 1.5 eV too narrow. We have tested no fluoride, whose gap may be several eV too narrow.", "r²SCAN+U can choose the wrong magnetic order, or give one to a crystal that really has none."], "caution": "Some of these results are doubtful; see the notes after them.", "values": {"refractive_index_at_long_wavelengths": 1.68, "electronic_permittivity": 2.82, "refractive_index_at_589_nm": 1.73, "refractive_index_at_589_nm_by_polarisation": {"at 12° from a": 1.71, "at 35° from b": 1.71, "at 37° from c": 1.76}, "birefringence_at_long_wavelengths": 0.048, "birefringence_at_589_nm": 0.054, "abbe_number": 15, "onset_of_direct_absorption_at_1_per_μm_eV": 3.01, "onset_above_band_gap_eV": 0.15, "onset_of_direct_absorption_at_10_per_μm_eV": 3.56, "direct_absorption_at_589_nm_per_μm": 0, "efficiency_of_an_ideal_solar_cell_0.5_μm_thick_by_direct_absorption_percent": 3.5}, "structure": {"cell": {"a": 4.652, "b": 5.566, "c": 7.677, "alpha": 86.13, "beta": 90, "gamma": 90.03}, "sites": [["Ni", "1a", 0, 0, 0], ["Ni", "1a", 0, 0.6713, 0.3219], ["Ni", "1a", 0.5037, 0.4959, 0.9886], ["Ni", "1a", 0.512, 0.8402, 0.6576], ["Ni", "1a", 0.5253, 0.1594, 0.3291], ["Ni", "1a", 0.9984, 0.3237, 0.6537], ["O", "1a", 0.7041, 0.1272, 0.558], ["O", "1a", 0.8127, 0.961, 0.2259], ["F", "1a", 0.2026, 0.0323, 0.7651], ["F", "1a", 0.2043, 0.3657, 0.4215], ["F", "1a", 0.2064, 0.6982, 0.091], ["F", "1a", 0.3047, 0.8665, 0.4271], ["F", "1a", 0.3097, 0.5321, 0.7532], ["F", "1a", 0.3148, 0.1966, 0.0964], ["F", "1a", 0.704, 0.7953, 0.8912], ["F", "1a", 0.7044, 0.462, 0.2222], ["F", "1a", 0.8083, 0.6277, 0.5572], ["F", "1a", 0.8119, 0.2981, 0.8909]], "relaxed_in": "r²SCAN+U (U = 2.4 eV on Ni)", "starting_structure": "a calculated one from the Alexandria database"}, "ground_state": {"method": "r²SCAN+U", "program": "dft", "energy_above_hull_meV_per_atom": 68, "magnetic_order": "antiferromagnetic"}, "notes_on_the_results": {"notes": ["Every transition is moved up by 1.53 eV, which makes the least direct gap 2.89 eV, as in HSE06. The band gap in HSE06 is 2.86 eV, and without phonons nothing is absorbed between the two.", "The transition across r²SCAN+U's least direct gap is forbidden or nearly so: its Kane energy 2|p|²/m is under 0.01 eV. No transition at that point up to 3.0 eV higher has a mean Kane energy of 1 eV.", "Some polarisation reaches 1 per μm at 2.97 eV, and at 3.48 eV all of them do, a spread of 0.50 eV. The first polarisation lies at 27° from a and the last at 44° from c, 53° apart. In between, the strongest absorption falls back to 0.71 per μm, at 3.12 eV.", "Up to 10 eV, the mean ε₂, smoothed, has peaks of 2.7 at 3.8 eV and 1.3 at 6.8 eV.", "Sunlight (AM1.5G) offers 2.7 mA/cm² above the band gap of 2.86 eV, of which a film 500 nm thick on a mirror, with no reflection at its front, absorbs 1.5. With only the radiative loss of a perfect absorber with that gap, a film's efficiency would be 3.5%. That is as uncertain as the absorption near the edge.", "The shift exceeds the gap that it corrects, so the strength of the absorption near the edge is uncertain. Where that absorption is strong, the index is uncertain too, even at long wavelengths. In a magnet one shift for all transitions is crude, and those within an ion's own shell, which colour many such crystals, are missing."]}, "run_times": {"this_property": ["HSE06 single point with band energies (36 atoms, 3×3×3 k-mesh, bands at 8 k-points, spin-polarised): 3.1 min on 32 vCPUs (AMD EPYC).", "r²SCAN+U single point with independent-particle optics, 2 runs (36 atoms, 100 k-points, spin-polarised): 3.4 min (1 k-point for the optics, 104 empty bands) and 54 min (153 empty bands) on 16 vCPUs (AMD EPYC).", "Together these used 17 vCPU-hours."]}}